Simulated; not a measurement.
{"formula": "MnAl2Sb2(PO4)6", "space_group": "R-3", "property": "band gap", "method": {"name": "HSE06, without phonons or spin–orbit coupling, but for the values that name the coupling", "program": "dft", "known_error": "We have no test on such salts of divalent manganese, and in our tests on ten ionic halides without moments, to which it gave 4 to 6 eV, HSE06 was 1.1 to 2.6 eV narrower than the measured band gap."}, "notes": ["Excitations within a partly filled d shell can absorb light far below this gap.", "That is with the moments along c, and is only an estimate, since a magnet's band edges may be other states in the two methods.", "Coordinates of k are in the reciprocal axes of the conventional cell.", "The remaining notes are on the crystal's structure and ground state.", "r²SCAN+U can choose the wrong magnetic order, or give one to a crystal that really has none."], "caution": "The crystal's structure or ground state is in some doubt; see the notes after the results.", "structure": {"cell": {"a": 8.32, "c": 21.22}, "sites": [["Mn", "3a", 0, 0, 0], ["Al", "6c", 0, 0, 0.1442], ["Sb", "6c", 0, 0, 0.3579], ["P", "18f", 0.0104, 0.2923, 0.7517], ["O", "18f", 0.0067, 0.1901, 0.8098], ["O", "18f", -0.0145, 0.8187, 0.9157], ["O", "18f", 0.069, 0.2222, 0.6926], ["O", "18f", 0.0734, 0.2174, 0.4106]], "relaxed_in": "r²SCAN+U (U = 1.7 eV on Mn)", "starting_structure": "a calculated one from the Materials Project"}, "values": {"band_gap_eV": 5.3, "gap_type": "direct", "valence_top_at": "Γ", "conduction_bottom_at": "Γ", "least_direct_gap_eV": 5.3, "band_gap_with_spin_orbit_eV": 5.31, "sizes_of_the_largest_moments_within_atomic_spheres_μB": {"Mn": 4.44}}, "ground_state": {"method": "r²SCAN+U", "program": "dft", "energy_above_hull_meV_per_atom": 0, "band_gap_eV": 4.2, "band_gap_with_spin_orbit_eV": 4.21, "magnetic_order": "ferromagnetic", "kind_of_order_is_decided_in_this_method": false}, "notes_on_the_results": {"notes": ["Both edges belong to the majority spin.", "The valence bands are as high at the zone-boundary point k = (0.5, 0, 0.5), to within 0.01 eV.", "The gap with spin–orbit coupling is HSE06's, plus the 0.01 eV that the coupling adds to the gap in r²SCAN+U on this structure.", "The remaining notes are on the crystal's structure and ground state.", "The magnetic order is undecided, since the lowest states are too close to rank with confidence. The spins lie 8.3 Å or more apart and hardly couple, so they would be paramagnetic at all but the lowest temperatures."]}, "run_times": {"this_property": ["HSE06 single point with band energies (35 atoms, 16 k-points, bands at 2 k-points, spin-polarised): 63 s on 16 vCPUs (AMD EPYC)."]}}